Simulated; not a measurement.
{"formula": "Rb7Au5O2", "space_group": "Immm", "property": "relaxed structure and formation energy", "method": {"name": "r²SCAN", "program": "our DFT code", "known_error": "On alloys and other crystals with few anions or none in our tests, it missed measured formation enthalpies by 0.05 eV per atom and volumes by 1.5% on average. Its competing phases and elements may have used one too. Put on one zero, their energies agreed within 0.13 meV per atom in nine of ten, but about one magnetic run in fifty ended in another state."}, "notes": ["A learned potential took the relaxation's first steps, and DFT finished it. No distortion of lower symmetry was looked for, except any that an order of spins or orbitals brings, so the crystal may be unstable against one.", "The values with spin–orbit coupling rest on a further run, with no atom moved. All the others leave it out. In our tests on six compounds, our DFT code and VASP differed by 0.01 eV per atom on average in the coupling's effect on the formation energy.", "The hull is built from a list of measured and predicted phases of these elements, in the same method. Most of those were relaxed by a learned potential and then loosely by DFT, which in a few left the potential's cell as it was.", "In our tests the cohesive energies of 22 transition metals missed by 0.4 eV per atom on average, and a compound carries its elements' errors in proportion.", "A label such as Rb1 counts that element's sites, in the structure's order.", "The formation energy is relative to bcc Rb, fcc Au and O₂ molecules.", "Our list of phases has no other structure of this formula, so none was compared.", "In an intermetallic compound, boride, carbide or silicide of a transition metal, the gap in r²SCAN can be too wide as well as too narrow.", "With spin–orbit coupling a gap in r²SCAN is usually too narrow, so it needn't be nearer the real one than the gap without."], "structure": {"cell": {"a": 5.681, "b": 9.345, "c": 16.535}, "sites": [["Rb", "2a", 0, 0, 0], ["Rb", "4h", 0, 0.2108, 0.5], ["Rb", "8l", 0, 0.278, 0.1669], ["Au", "2d", 0.5, 0, 0.5], ["Au", "4i", 0, 0, 0.3079], ["Au", "4j", 0.5, 0, 0.1523], ["O", "4g", 0, 0.2849, 0]], "relaxed_in": "r²SCAN", "before_relaxation": {"source": "a measured one from the Crystallography Open Database", "space_group": "Immm", "cell": {"a": 5.685, "b": 9.328, "c": 16.647}, "sites": [["Rb", "2a", 0, 0, 0], ["Rb", "4h", 0, 0.211, 0.5], ["Rb", "8l", 0, 0.278, 0.166], ["Au", "2d", 0.5, 0, 0.5], ["Au", "4i", 0, 0, 0.307], ["Au", "4j", 0.5, 0, 0.152], ["O", "4g", 0, 0.28, 0]]}}, "values": {"formation_energy_eV_per_atom": -0.663, "energy_above_hull_meV_per_atom": 4, "cohesive_energy_eV_per_atom": 2.67, "band_gap_eV": 0.83, "gap_is_direct": false, "least_direct_gap_eV": 0.89, "density_g_per_cm3": 6.11, "volume_Å3_per_atom": 31.35, "magnetic_order": "none", "formation_energy_with_spin_orbit_eV_per_atom": -0.627, "band_gap_with_spin_orbit_eV": 0.71, "least_direct_gap_with_spin_orbit_eV": 0.77, "dimensions_of_bonding": 3, "is_polar": false, "nearest_neighbours_Å": {"Au–O": 2.01, "Rb–O": 2.66, "Rb–Au": 3.45}, "neighbours": {"Rb1": "2 O at 2.66 Å (180° apart), 4 Rb at 3.79 Å and 4 Au at 3.80 Å", "Rb2": "2 O at 2.84 Å (178° apart) and 6 Au (2 at 3.46, 2 at 3.69 and 2 at 3.74 Å)", "Rb3": "1 O at 2.76 Å, 7 Au at 3.45 to 3.86 Å and 1 Rb at 3.79 Å", "Au1": "2 O at 2.01 Å (180° apart)", "Au2": "8 Rb (2 at 3.49, 4 at 3.54 and 2 at 3.74 Å)", "Au3": "10 Rb at 3.64 to 3.86 Å and 2 Au at 3.83 Å [cuboctahedron]", "O": "1 Au at 2.01 Å and 5 Rb (1 at 2.66, 2 at 2.76 and 2 at 2.84 Å) [OAuRb₅ octahedron]"}, "lowest_mixture_of_other_formulas": [{"formula": "Rb5Au3O2", "space_group": "Pbam", "share_of_atoms": 0.714, "formation_energy_eV_per_atom": -0.803, "structure_is_from": "the Materials Project"}, {"formula": "RbAu", "space_group": "Cmcm", "share_of_atoms": 0.286, "formation_energy_eV_per_atom": -0.326, "structure_is_from": "Alexandria"}], "energy_above_that_mixture_meV_per_atom": 4}, "measured": ["Measured at an unlisted temperature: a = 5.685 Å, b = 9.328 Å and c = 16.647 Å (Mudring and Jansen, Zeitschrift für anorganische und allgemeine Chemie 628, 2200, 2002; COD 1510569). The relaxed volume is 0.6% smaller. In the measured cell, the relaxed fractional coordinates put every atom within 0.05 Å of its measured place.", "Measured: volume 31.26 Å³/atom (diffraction).", "Measured: volume 31.53 Å³/atom (diffraction)."], "notes_on_the_results": {"notes": ["The RbAu in the mixture lies 24 meV per atom below a measured form, which is in space group Pm-3m (COD 1517938).", "The relaxed crystal is itself among the listed phases, one from the Materials Project, and the Materials Project or the COD lists a sample in its space group.", "No moments survive from a start with parallel spins.", "The band gap is indirect, from the zone-boundary point k = (0, 0.5, 0.5) to the zone-boundary point k = (0, 0, 1). The least direct gap lies at the zone-boundary point k = (0, 0, 1). Here k is in the reciprocal axes of the conventional cell."]}, "run_times": {"relaxation_and_ground_state": ["Our DFT code, r²SCAN single point, 3 runs (14 atoms): from 13 s (45 k-points) to 19 s (96 k-points) on 4 vCPUs (AMD EPYC), summing to 49 s.", "Our DFT code, r²SCAN relaxation (14 atoms, 45 k-points, 4 steps): 10 s on 16 vCPUs (AMD EPYC).", "Our DFT code, r²SCAN single point with band energies (14 atoms, 48 k-points, bands at 77 k-points): 17 s on 16 vCPUs (AMD EPYC).", "Our DFT code, r²SCAN single point with band energies, 2 runs (14 atoms, 48 k-points): 17 s (bands at 13 k-points) and 19 s (bands at 19 k-points) on 4 vCPUs (AMD EPYC).", "Our DFT code, r²SCAN+SOC single point with band energies, 2 runs (14 atoms, 45 k-points): 21 s (bands at 11 k-points) and 22 s (with a search for the band edges over many further k-points) on 16 vCPUs (AMD EPYC).", "Together these used 24 vCPU-minutes."]}}